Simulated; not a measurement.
{"material": "amorphous Sc₀.₆Hf₀.₄O₁.₇ on GaN", "family": "amorphous insulators on GaN and silicon carbide", "design": {"channel": "GaN", "host": "Sc", "guest": "Hf", "share": 0.4, "nitrogen": 0}, "what": "one periodic stack of amorphous Sc₀.₆Hf₀.₄O₁.₇ and GaN(0001), with two interfaces", "formula": "Ga120Hf16Sc24H18N120O77", "method": "Quenched from the melt with the learned potential PET-MAD, and partly relaxed in r²SCAN with the channel's inner planes held. The barriers use this stack's line-up, HSE06 edges for the channel, and dielectric-dependent PBE0 edges for the vibrating glass. The channel is two mirrored halves, whose backs are capped with hydrogen and face each other across a gap.", "check_against_measurements": {"summary": "Barriers for holes were compared with 18 photoemission values from three groups, mostly of simple oxides on GaN. A change of insulator within one group's values was 0.63 eV off, against 1.03 eV for predicting no change, but among the metal oxides alone it was hardly better than predicting no change. Barriers for electrons failed the same check (1.6 eV off, no better than no change), and oxynitrides, the interface's own dipole and the other properties are unchecked.", "properties": {"barrier for holes": {"bar": "missed, with an error in a change of 0.63 eV, where 0.5 was allowed and predicting no change gives 1.03", "least_change_taken_as_resolved": "0.65 eV"}}, "failed": {"barrier for electrons": "an error in a change of 1.63 eV, against a bar of 0.50 and 1.60 for predicting no change"}}, "caveats": ["The hybrid's gaps of these glasses can miss those of real films by about 2 eV either way. Silica's is 9.9 eV against a measured 8.9 (Afanas'ev and Stesmans, 2000), and MgO's barriers on GaN are 2.3 eV for holes and 0.1 for electrons, against a measured 1.2 and 2.8 (Supardan and colleagues, 2019)."], "caution": "Some of these results are doubtful; see the notes after them.", "quench_ps": 13.8, "barriers_ev": {"electrons": 1.903, "holes": 1.045}, "r2scan_gap_at_one_k_point_ev": 2.255, "largest_force_left_ev_angstrom": 0.056, "structure_from_learned_potential": {"lattice_angstrom": [[9.567, 5.524, 0.0], [-9.567, 5.524, 0.0], [0.0, 0.0, 47.201]], "sites_fractional": [["Ga", 0.9997, 0.5044, 0.5953], ["Ga", 0.1698, 0.8366, 0.5937], ["Ga", 0.001, 0.0023, 0.5914], ["Ga", 0.1641, 0.3412, 0.5983], ["Ga", 0.3405, 0.6719, 0.5927], ["Ga", 0.3342, 0.172, 0.5934], ["Ga", 0.5004, 0.5024, 0.5934], ["Ga", 0.6682, 0.8365, 0.5933], ["Ga", 0.5002, 0.0013, 0.5935], ["Ga", 0.6651, 0.3333, 0.5953], ["Ga", 0.8342, 0.6693, 0.5933], ["Ga", 0.8333, 0.1668, 0.5927], ["N", 0.169, 0.6688, 0.5812], ["N", 0.3339, 0.0035, 0.5806], ["N", 0.1672, 0.1763, 0.5814], ["N", 0.3312, 0.4991, 0.5812], ["N", 0.5047, 0.8388, 0.5793], ["N", 0.5019, 0.3368, 0.5806], ["N", 0.6674, 0.6684, 0.5802], ["N", 0.8342, 0.002, 0.5793], ["N", 0.6669, 0.1686, 0.5805], ["N", 0.8319, 0.5004, 0.5813], ["N", 0.0026, 0.834, 0.5802], ["N", 0.9999, 0.3376, 0.582], ["Ga", 0.1668, 0.6666, 0.5395], ["Ga", 0.3334, 0.0002, 0.5392], ["Ga", 0.1671, 0.1693, 0.5397], ["Ga", 0.3325, 0.4989, 0.5397], ["Ga", 0.5011, 0.8344, 0.5387], ["Ga", 0.5006, 0.3337, 0.5393], ["Ga", 0.6666, 0.6667, 0.5391], ["Ga", 0.8328, 1.0, 0.5386], ["Ga", 0.6667, 0.1672, 0.5393], ["Ga", 0.8329, 0.4994, 0.5397], ["Ga", 0.0003, 0.8329, 0.5389], ["Ga", 0.0011, 0.3343, 0.54], ["N", 0.0, 0.5, 0.5258], ["N", 0.1667, 0.8333, 0.5258], ["N", 0.0, 0.0, 0.5258], ["N", 0.1667, 0.3333, 0.5258], ["N", 0.3333, 0.6667, 0.5258], ["N", 0.3333, 0.1667, 0.5258], ["N", 0.5, 0.5, 0.5258], ["N", 0.6667, 0.8333, 0.5258], ["N", 0.5, 0.0, 0.5258], ["N", 0.6667, 0.3333, 0.5258], ["N", 0.8333, 0.6667, 0.5258], ["N", 0.8333, 0.1667, 0.5258], ["Ga", 0.0, 0.5, 0.4844], ["Ga", 0.1667, 0.8333, 0.4844], ["Ga", 0.0, 0.0, 0.4844], ["Ga", 0.1667, 0.3333, 0.4844], ["Ga", 0.3333, 0.6667, 0.4844], ["Ga", 0.3333, 0.1667, 0.4844], ["Ga", 0.5, 0.5, 0.4844], ["Ga", 0.6667, 0.8333, 0.4844], ["Ga", 0.5, 0.0, 0.4844], ["Ga", 0.6667, 0.3333, 0.4844], ["Ga", 0.8333, 0.6667, 0.4844], ["Ga", 0.8333, 0.1667, 0.4844], ["N", 0.1667, 0.6667, 0.4708], ["N", 0.3333, 1.0, 0.4708], ["N", 0.1667, 0.1667, 0.4708], ["N", 0.3333, 0.5, 0.4708], ["N", 0.5, 0.8333, 0.4708], ["N", 0.5, 0.3333, 0.4708], ["N", 0.6667, 0.6667, 0.4708], ["N", 0.8333, 1.0, 0.4708], ["N", 0.6667, 0.1667, 0.4708], ["N", 0.8333, 0.5, 0.4708], ["N", 0.0, 0.8333, 0.4708], ["N", 1.0, 0.3333, 0.4708], ["Ga", 0.1667, 0.6667, 0.4294], ["Ga", 0.3333, 1.0, 0.4294], ["Ga", 0.1667, 0.1667, 0.4294], ["Ga", 0.3333, 0.5, 0.4294], ["Ga", 0.5, 0.8333, 0.4294], ["Ga", 0.5, 0.3333, 0.4294], ["Ga", 0.6667, 0.6667, 0.4294], ["Ga", 0.8333, 1.0, 0.4294], ["Ga", 0.6667, 0.1667, 0.4294], ["Ga", 0.8333, 0.5, 0.4294], ["Ga", 0.0, 0.8333, 0.4294], ["Ga", 1.0, 0.3333, 0.4294], ["N", 0.0, 0.5, 0.4158], ["N", 0.1667, 0.8333, 0.4158], ["N", 0.0, 0.0, 0.4158], ["N", 0.1667, 0.3333, 0.4158], ["N", 0.3333, 0.6667, 0.4158], ["N", 0.3333, 0.1667, 0.4158], ["N", 0.5, 0.5, 0.4158], ["N", 0.6667, 0.8333, 0.4158], ["N", 0.5, 0.0, 0.4158], ["N", 0.6667, 0.3333, 0.4158], ["N", 0.8333, 0.6667, 0.4158], ["N", 0.8333, 0.1667, 0.4158], ["Ga", 0.0, 0.5, 0.3743], ["Ga", 0.1667, 0.8333, 0.3743], ["Ga", 0.0, 0.0, 0.3743], ["Ga", 0.1667, 0.3333, 0.3743], ["Ga", 0.3333, 0.6667, 0.3743], ["Ga", 0.3333, 0.1667, 0.3743], ["Ga", 0.5, 0.5, 0.3743], ["Ga", 0.6667, 0.8333, 0.3743], ["Ga", 0.5, 0.0, 0.3743], ["Ga", 0.6667, 0.3333, 0.3743], ["Ga", 0.8333, 0.6667, 0.3743], ["Ga", 0.8333, 0.1667, 0.3743], ["N", 0.1667, 0.6667, 0.3608], ["N", 0.3333, 1.0, 0.3608], ["N", 0.1667, 0.1667, 0.3608], ["N", 0.3333, 0.5, 0.3608], ["N", 0.5, 0.8333, 0.3608], ["N", 0.5, 0.3333, 0.3608], ["N", 0.6667, 0.6667, 0.3608], ["N", 0.8333, 1.0, 0.3608], ["N", 0.6667, 0.1667, 0.3608], ["N", 0.8333, 0.5, 0.3608], ["N", 0.0, 0.8333, 0.3608], ["N", 1.0, 0.3333, 0.3608], ["H", 0.3333, 1.0, 0.3392], ["H", 0.1667, 0.1667, 0.3392], ["H", 0.3333, 0.5, 0.3392], ["H", 0.5, 0.8333, 0.3392], ["H", 0.6667, 0.6667, 0.3392], ["H", 0.6667, 0.1667, 0.3392], ["H", 0.8333, 0.5, 0.3392], ["H", 0.0, 0.8333, 0.3392], ["H", 1.0, 0.3333, 0.3392], ["Ga", 0.0023, 0.5018, 0.0004], ["Ga", 0.1685, 0.8347, 0.9994], ["Ga", 0.0044, 0.0026, 0.0009], ["Ga", 0.1674, 0.3362, 0.0007], ["Ga", 0.3327, 0.6652, 0.9988], ["Ga", 0.3335, 0.1671, 0.9999], ["Ga", 0.4986, 0.4989, 0.9999], ["Ga", 0.6685, 0.8314, 0.0005], ["Ga", 0.5009, 0.001, 0.9997], ["Ga", 0.6687, 0.3323, 0.0001], ["Ga", 0.8323, 0.6655, 0.9999], ["Ga", 0.8338, 0.1654, 0.9996], ["N", 0.169, 0.6689, 0.0136], ["N", 0.3351, 0.0009, 0.0133], ["N", 0.1694, 0.1691, 0.0143], ["N", 0.3343, 0.5022, 0.0138], ["N", 0.5014, 0.834, 0.0124], ["N", 0.5013, 0.3324, 0.0129], ["N", 0.6666, 0.6659, 0.0141], ["N", 0.8345, 0.9994, 0.0135], ["N", 0.667, 0.1646, 0.0136], ["N", 0.8339, 0.4999, 0.0138], ["N", 0.0009, 0.8329, 0.0128], ["N", 0.9979, 0.3326, 0.0133], ["Ga", 0.1672, 0.6672, 0.0548], ["Ga", 0.3336, 0.0001, 0.0548], ["Ga", 0.1675, 0.1672, 0.0552], ["Ga", 0.3336, 0.5006, 0.0549], ["Ga", 0.4997, 0.833, 0.0545], ["Ga", 0.5004, 0.3333, 0.0547], ["Ga", 0.6667, 0.6665, 0.0551], ["Ga", 0.8333, 0.9999, 0.055], ["Ga", 0.6667, 0.1661, 0.0549], ["Ga", 0.8335, 0.5001, 0.0549], ["Ga", 0.0002, 0.8331, 0.0547], ["Ga", 0.9995, 0.333, 0.0548], ["N", 0.0, 0.5, 0.0686], ["N", 0.1667, 0.8333, 0.0686], ["N", 0.0, 0.0, 0.0686], ["N", 0.1667, 0.3333, 0.0686], ["N", 0.3333, 0.6667, 0.0686], ["N", 0.3333, 0.1667, 0.0686], ["N", 0.5, 0.5, 0.0686], ["N", 0.6667, 0.8333, 0.0686], ["N", 0.5, 0.0, 0.0686], ["N", 0.6667, 0.3333, 0.0686], ["N", 0.8333, 0.6667, 0.0686], ["N", 0.8333, 0.1667, 0.0686], ["Ga", 0.0, 0.5, 0.11], ["Ga", 0.1667, 0.8333, 0.11], ["Ga", 0.0, 0.0, 0.11], ["Ga", 0.1667, 0.3333, 0.11], ["Ga", 0.3333, 0.6667, 0.11], ["Ga", 0.3333, 0.1667, 0.11], ["Ga", 0.5, 0.5, 0.11], ["Ga", 0.6667, 0.8333, 0.11], ["Ga", 0.5, 0.0, 0.11], ["Ga", 0.6667, 0.3333, 0.11], ["Ga", 0.8333, 0.6667, 0.11], ["Ga", 0.8333, 0.1667, 0.11], ["N", 0.1667, 0.6667, 0.1236], ["N", 0.3333, 1.0, 0.1236], ["N", 0.1667, 0.1667, 0.1236], ["N", 0.3333, 0.5, 0.1236], ["N", 0.5, 0.8333, 0.1236], ["N", 0.5, 0.3333, 0.1236], ["N", 0.6667, 0.6667, 0.1236], ["N", 0.8333, 1.0, 0.1236], ["N", 0.6667, 0.1667, 0.1236], ["N", 0.8333, 0.5, 0.1236], ["N", 0.0, 0.8333, 0.1236], ["N", 1.0, 0.3333, 0.1236], ["Ga", 0.1667, 0.6667, 0.1651], ["Ga", 0.3333, 1.0, 0.1651], ["Ga", 0.1667, 0.1667, 0.1651], ["Ga", 0.3333, 0.5, 0.1651], ["Ga", 0.5, 0.8333, 0.1651], ["Ga", 0.5, 0.3333, 0.1651], ["Ga", 0.6667, 0.6667, 0.1651], ["Ga", 0.8333, 1.0, 0.1651], ["Ga", 0.6667, 0.1667, 0.1651], ["Ga", 0.8333, 0.5, 0.1651], ["Ga", 0.0, 0.8333, 0.1651], ["Ga", 1.0, 0.3333, 0.1651], ["N", 0.0, 0.5, 0.1786], ["N", 0.1667, 0.8333, 0.1786], ["N", 0.0, 0.0, 0.1786], ["N", 0.1667, 0.3333, 0.1786], ["N", 0.3333, 0.6667, 0.1786], ["N", 0.3333, 0.1667, 0.1786], ["N", 0.5, 0.5, 0.1786], ["N", 0.6667, 0.8333, 0.1786], ["N", 0.5, 0.0, 0.1786], ["N", 0.6667, 0.3333, 0.1786], ["N", 0.8333, 0.6667, 0.1786], ["N", 0.8333, 0.1667, 0.1786], ["Ga", 0.0, 0.5, 0.2201], ["Ga", 0.1667, 0.8333, 0.2201], ["Ga", 0.0, 0.0, 0.2201], ["Ga", 0.1667, 0.3333, 0.2201], ["Ga", 0.3333, 0.6667, 0.2201], ["Ga", 0.3333, 0.1667, 0.2201], ["Ga", 0.5, 0.5, 0.2201], ["Ga", 0.6667, 0.8333, 0.2201], ["Ga", 0.5, 0.0, 0.2201], ["Ga", 0.6667, 0.3333, 0.2201], ["Ga", 0.8333, 0.6667, 0.2201], ["Ga", 0.8333, 0.1667, 0.2201], ["N", 0.1667, 0.6667, 0.2337], ["N", 0.3333, 1.0, 0.2337], ["N", 0.1667, 0.1667, 0.2337], ["N", 0.3333, 0.5, 0.2337], ["N", 0.5, 0.8333, 0.2337], ["N", 0.5, 0.3333, 0.2337], ["N", 0.6667, 0.6667, 0.2337], ["N", 0.8333, 1.0, 0.2337], ["N", 0.6667, 0.1667, 0.2337], ["N", 0.8333, 0.5, 0.2337], ["N", 0.0, 0.8333, 0.2337], ["N", 1.0, 0.3333, 0.2337], ["H", 0.3333, 1.0, 0.2553], ["H", 0.1667, 0.1667, 0.2553], ["H", 0.3333, 0.5, 0.2553], ["H", 0.5, 0.8333, 0.2553], ["H", 0.6667, 0.6667, 0.2553], ["H", 0.6667, 0.1667, 0.2553], ["H", 0.8333, 0.5, 0.2553], ["H", 0.0, 0.8333, 0.2553], ["H", 1.0, 0.3333, 0.2553], ["O", 0.7919, 0.5049, 0.8579], ["Sc", 0.1638, 0.0289, 0.6546], ["Sc", 0.5315, 0.5094, 0.7142], ["Sc", 0.8781, 0.6792, 0.8836], ["Sc", 0.9968, 0.6924, 0.6564], ["O", 0.3731, 0.3917, 0.6811], ["O", 0.8401, 0.0029, 0.7292], ["O", 0.477, 0.5329, 0.8192], ["O", 0.8438, 0.977, 0.857], ["O", 0.18, 0.1526, 0.8574], ["O", 0.0027, 0.9993, 0.63], ["Sc", 0.528, 0.0311, 0.7164], ["O", 0.5181, 0.3328, 0.8577], ["O", 0.8068, 0.6627, 0.8086], ["Sc", 0.336, 0.8193, 0.6547], ["Hf", 0.3413, 0.2143, 0.8806], ["Hf", 0.8165, 0.7412, 0.7678], ["O", 0.9511, 0.5627, 0.6893], ["O", 0.0254, 0.2691, 0.7582], ["Sc", 0.0763, 0.1225, 0.7717], ["O", 0.8741, 0.4052, 0.734], ["O", 0.7028, 0.5264, 0.9105], ["O", 0.5716, 0.2053, 0.6853], ["O", 0.5041, 0.5069, 0.9615], ["O", 0.01, 0.0246, 0.9619], ["Hf", 0.6746, 0.668, 0.6555], ["O", 0.2427, 0.2521, 0.7899], ["O", 0.3309, 0.6824, 0.9599], ["O", 0.54, 0.703, 0.9108], ["O", 0.2989, 0.1382, 0.6876], ["O", 0.9959, 0.6456, 0.9118], ["Sc", 0.7436, 0.3897, 0.6993], ["O", 0.9803, 0.8056, 0.7378], ["Sc", 0.8701, 0.2144, 0.7282], ["O", 0.6642, 0.6864, 0.7375], ["O", 0.0405, 0.1036, 0.6803], ["O", 0.6561, 0.4998, 0.6797], ["O", 0.8321, 0.5708, 0.7616], ["O", 0.3859, 0.6963, 0.6302], ["O", 0.8435, 0.284, 0.6817], ["Hf", 0.6466, 0.6375, 0.9372], ["O", 0.6934, 0.3208, 0.9615], ["Sc", 0.6554, 0.8399, 0.7115], ["Hf", 0.3317, 0.0072, 0.9336], ["Hf", 0.2097, 0.2535, 0.7047], ["O", 0.3541, 0.5903, 0.7747], ["O", 0.3205, 0.3276, 0.9084], ["O", 0.3138, 0.1502, 0.9604], ["Sc", 0.9596, 0.9376, 0.7104], ["O", 0.3362, 0.4005, 0.7366], ["O", 0.8094, 0.6462, 0.961], ["Sc", 0.4868, 0.8195, 0.9358], ["Sc", 0.8481, 0.5033, 0.9394], ["O", 0.3515, 0.9609, 0.7447], ["O", 0.5055, 0.1666, 0.9093], ["Hf", 0.041, 0.4351, 0.6678], ["O", 0.2229, 0.6146, 0.6735], ["O", 0.8372, 0.6718, 0.6332], ["O", 0.799, 0.3304, 0.9108], ["O", 0.6778, 0.1683, 0.7419], ["Hf", 0.1852, 0.2086, 0.9384], ["Sc", 0.0246, 0.0176, 0.88], ["Hf", 0.6418, 0.5057, 0.8308], ["Sc", 0.2335, 0.9672, 0.7139], ["O", 0.5245, 0.8036, 0.8509], ["O", 0.9609, 0.9313, 0.79], ["O", 0.1698, 0.3377, 0.9624], ["O", 0.9943, 0.5237, 0.6344], ["O", 0.8231, 0.1471, 0.6322], ["O", 0.5064, 0.5128, 0.633], ["O", 0.8109, 0.1354, 0.96], ["Sc", 0.4766, 0.2981, 0.661], ["O", 0.0748, 0.8668, 0.6837], ["O", 0.6581, 0.0006, 0.6846], ["O", 0.9912, 0.8429, 0.8576], ["O", 0.3357, 0.8408, 0.9161], ["O", 0.5096, 0.8496, 0.7333], ["O", 0.5836, 0.3934, 0.7932], ["Sc", 0.1875, 0.4586, 0.7483], ["O", 0.677, 0.9899, 0.913], ["O", 0.5025, 0.0101, 0.9586], ["O", 0.8282, 0.8362, 0.9089], ["O", 0.1647, 0.6346, 0.7459], ["Hf", 0.6765, 0.1683, 0.9346], ["O", 0.4178, 0.8394, 0.7979], ["Sc", 0.9846, 0.6171, 0.7334], ["O", 0.0123, 0.5283, 0.9618], ["Hf", 0.6628, 0.1435, 0.6553], ["O", 0.0079, 0.1306, 0.9129], ["O", 0.3296, 0.1759, 0.6322], ["O", 0.4985, 0.9921, 0.6329], ["Hf", 0.3545, 0.79, 0.76], ["O", 0.6396, 0.2988, 0.6339], ["Hf", 0.8613, 0.849, 0.828], ["Sc", 0.3498, 0.541, 0.6571], ["O", 0.6738, 0.8241, 0.96], ["O", 0.3558, 0.9216, 0.6896], ["O", 0.1865, 0.8492, 0.9599], ["Hf", 0.5011, 0.7282, 0.8125], ["O", 0.5992, 0.3834, 0.7299], ["O", 0.2093, 0.0428, 0.9068], ["O", 0.8028, 0.8356, 0.6817], ["O", 0.1436, 0.0897, 0.7329], ["Hf", 0.8487, 0.9931, 0.9373], ["Sc", 0.6709, 0.3627, 0.8863], ["Sc", 0.6964, 0.3608, 0.7615], ["O", 0.1043, 0.3649, 0.705], ["Hf", 0.6639, 0.8365, 0.8792], ["O", 0.6999, 0.8365, 0.6317], ["Sc", 0.1629, 0.683, 0.9375], ["Sc", 0.8577, 0.0054, 0.654], ["O", 0.177, 0.8412, 0.6341], ["Sc", 0.4085, 0.4178, 0.7827], ["O", 0.5289, 0.6632, 0.6846], ["O", 0.1586, 0.3857, 0.638], ["O", 0.7034, 0.695, 0.8567], ["O", 0.6902, 0.8072, 0.7974]]}, "structure_after_r2scan": {"lattice_angstrom": [[9.567, 5.524, 0.0], [-9.567, 5.524, 0.0], [0.0, 0.0, 47.201]], "sites_fractional": [["Ga", 0.9997, 0.5029, 0.5957], ["Ga", 0.1698, 0.8348, 0.5943], ["Ga", 0.0016, 0.0006, 0.5917], ["Ga", 0.1639, 0.3397, 0.5985], ["Ga", 0.3405, 0.6704, 0.5931], ["Ga", 0.3341, 0.1704, 0.5939], ["Ga", 0.5002, 0.5009, 0.5937], ["Ga", 0.6685, 0.8348, 0.5936], ["Ga", 0.5001, 0.9997, 0.5939], ["Ga", 0.665, 0.3313, 0.5958], ["Ga", 0.8341, 0.6676, 0.5937], ["Ga", 0.8332, 0.1652, 0.5933], ["N", 0.1691, 0.6675, 0.5814], ["N", 0.3338, 0.0021, 0.5809], ["N", 0.1675, 0.1748, 0.5816], ["N", 0.3313, 0.4979, 0.5814], ["N", 0.5049, 0.8376, 0.5796], ["N", 0.5019, 0.3352, 0.5809], ["N", 0.6676, 0.6669, 0.5804], ["N", 0.8348, 0.0008, 0.5796], ["N", 0.6669, 0.167, 0.5808], ["N", 0.8317, 0.4987, 0.5816], ["N", 0.0027, 0.8322, 0.5804], ["N", 0.9997, 0.336, 0.5821], ["Ga", 0.1667, 0.6666, 0.5398], ["Ga", 0.3335, 0.0002, 0.5395], ["Ga", 0.1673, 0.1693, 0.5399], ["Ga", 0.3323, 0.4987, 0.5398], ["Ga", 0.5011, 0.8343, 0.5389], ["Ga", 0.5008, 0.3338, 0.5396], ["Ga", 0.6668, 0.6667, 0.5393], ["Ga", 0.833, 1.0, 0.5388], ["Ga", 0.6666, 0.1669, 0.5396], ["Ga", 0.8328, 0.4992, 0.54], ["Ga", 0.0004, 0.8327, 0.5391], ["Ga", 0.0009, 0.3341, 0.5402], ["N", 0.0, 0.5, 0.5258], ["N", 0.1667, 0.8333, 0.5258], ["N", 0.0, 0.0, 0.5258], ["N", 0.1667, 0.3333, 0.5258], ["N", 0.3333, 0.6667, 0.5258], ["N", 0.3333, 0.1667, 0.5258], ["N", 0.5, 0.5, 0.5258], ["N", 0.6667, 0.8333, 0.5258], ["N", 0.5, 0.0, 0.5258], ["N", 0.6667, 0.3333, 0.5258], ["N", 0.8333, 0.6667, 0.5258], ["N", 0.8333, 0.1667, 0.5258], ["Ga", 0.0, 0.5, 0.4844], ["Ga", 0.1667, 0.8333, 0.4844], ["Ga", 0.0, 0.0, 0.4844], ["Ga", 0.1667, 0.3333, 0.4844], ["Ga", 0.3333, 0.6667, 0.4844], ["Ga", 0.3333, 0.1667, 0.4844], ["Ga", 0.5, 0.5, 0.4844], ["Ga", 0.6667, 0.8333, 0.4844], ["Ga", 0.5, 0.0, 0.4844], ["Ga", 0.6667, 0.3333, 0.4844], ["Ga", 0.8333, 0.6667, 0.4844], ["Ga", 0.8333, 0.1667, 0.4844], ["N", 0.1667, 0.6667, 0.4708], ["N", 0.3333, 1.0, 0.4708], ["N", 0.1667, 0.1667, 0.4708], ["N", 0.3333, 0.5, 0.4708], ["N", 0.5, 0.8333, 0.4708], ["N", 0.5, 0.3333, 0.4708], ["N", 0.6667, 0.6667, 0.4708], ["N", 0.8333, 1.0, 0.4708], ["N", 0.6667, 0.1667, 0.4708], ["N", 0.8333, 0.5, 0.4708], ["N", 0.0, 0.8333, 0.4708], ["N", 1.0, 0.3333, 0.4708], ["Ga", 0.1667, 0.6667, 0.4294], ["Ga", 0.3333, 1.0, 0.4294], ["Ga", 0.1667, 0.1667, 0.4294], ["Ga", 0.3333, 0.5, 0.4294], ["Ga", 0.5, 0.8333, 0.4294], ["Ga", 0.5, 0.3333, 0.4294], ["Ga", 0.6667, 0.6667, 0.4294], ["Ga", 0.8333, 1.0, 0.4294], ["Ga", 0.6667, 0.1667, 0.4294], ["Ga", 0.8333, 0.5, 0.4294], ["Ga", 0.0, 0.8333, 0.4294], ["Ga", 1.0, 0.3333, 0.4294], ["N", 0.0, 0.5, 0.4158], ["N", 0.1667, 0.8333, 0.4158], ["N", 0.0, 0.0, 0.4158], ["N", 0.1667, 0.3333, 0.4158], ["N", 0.3333, 0.6667, 0.4158], ["N", 0.3333, 0.1667, 0.4158], ["N", 0.5, 0.5, 0.4158], ["N", 0.6667, 0.8333, 0.4158], ["N", 0.5, 0.0, 0.4158], ["N", 0.6667, 0.3333, 0.4158], ["N", 0.8333, 0.6667, 0.4158], ["N", 0.8333, 0.1667, 0.4158], ["Ga", 0.0, 0.5, 0.3743], ["Ga", 0.1667, 0.8333, 0.3743], ["Ga", 0.0, 0.0, 0.3743], ["Ga", 0.1667, 0.3333, 0.3743], ["Ga", 0.3333, 0.6667, 0.3743], ["Ga", 0.3333, 0.1667, 0.3743], ["Ga", 0.5, 0.5, 0.3743], ["Ga", 0.6667, 0.8333, 0.3743], ["Ga", 0.5, 0.0, 0.3743], ["Ga", 0.6667, 0.3333, 0.3743], ["Ga", 0.8333, 0.6667, 0.3743], ["Ga", 0.8333, 0.1667, 0.3743], ["N", 0.1667, 0.6667, 0.3608], ["N", 0.3333, 1.0, 0.3608], ["N", 0.1667, 0.1667, 0.3608], ["N", 0.3333, 0.5, 0.3608], ["N", 0.5, 0.8333, 0.3608], ["N", 0.5, 0.3333, 0.3608], ["N", 0.6667, 0.6667, 0.3608], ["N", 0.8333, 1.0, 0.3608], ["N", 0.6667, 0.1667, 0.3608], ["N", 0.8333, 0.5, 0.3608], ["N", 0.0, 0.8333, 0.3608], ["N", 1.0, 0.3333, 0.3608], ["H", 0.3333, 1.0, 0.3392], ["H", 0.1667, 0.1667, 0.3392], ["H", 0.3333, 0.5, 0.3392], ["H", 0.5, 0.8333, 0.3392], ["H", 0.6667, 0.6667, 0.3392], ["H", 0.6667, 0.1667, 0.3392], ["H", 0.8333, 0.5, 0.3392], ["H", 0.0, 0.8333, 0.3392], ["H", 1.0, 0.3333, 0.3392], ["Ga", 0.0004, 0.5007, 0.0006], ["Ga", 0.1663, 0.8331, 0.9994], ["Ga", 0.0021, 0.001, 0.0009], ["Ga", 0.1657, 0.3346, 0.0007], ["Ga", 0.3303, 0.6639, 0.9992], ["Ga", 0.3314, 0.1655, 1.0], ["Ga", 0.4968, 0.4976, 0.0001], ["Ga", 0.6665, 0.8297, 0.0006], ["Ga", 0.4989, 0.9995, 0.9998], ["Ga", 0.6671, 0.3306, 0.0002], ["Ga", 0.8298, 0.6634, 0.0], ["Ga", 0.8315, 0.1635, 0.9997], ["N", 0.167, 0.6679, 0.0139], ["N", 0.3332, 0.9995, 0.0133], ["N", 0.1675, 0.1674, 0.0143], ["N", 0.3324, 0.5008, 0.0139], ["N", 0.4998, 0.8328, 0.0126], ["N", 0.4996, 0.3309, 0.0129], ["N", 0.6648, 0.6644, 0.0142], ["N", 0.8326, 0.9979, 0.0136], ["N", 0.6654, 0.163, 0.0137], ["N", 0.832, 0.4984, 0.0139], ["N", 0.9987, 0.8313, 0.0129], ["N", 0.9961, 0.3312, 0.0133], ["Ga", 0.167, 0.6671, 0.0548], ["Ga", 0.3334, 1.0, 0.0547], ["Ga", 0.1672, 0.1671, 0.0552], ["Ga", 0.3334, 0.5006, 0.0549], ["Ga", 0.4998, 0.8332, 0.0545], ["Ga", 0.5001, 0.3331, 0.0546], ["Ga", 0.6666, 0.6663, 0.0551], ["Ga", 0.8332, 0.9999, 0.0549], ["Ga", 0.6665, 0.1661, 0.0549], ["Ga", 0.8332, 0.4999, 0.0549], ["Ga", 0.9999, 0.8328, 0.0546], ["Ga", 0.9993, 0.333, 0.0548], ["N", 0.0, 0.5, 0.0686], ["N", 0.1667, 0.8333, 0.0686], ["N", 0.0, 0.0, 0.0686], ["N", 0.1667, 0.3333, 0.0686], ["N", 0.3333, 0.6667, 0.0686], ["N", 0.3333, 0.1667, 0.0686], ["N", 0.5, 0.5, 0.0686], ["N", 0.6667, 0.8333, 0.0686], ["N", 0.5, 0.0, 0.0686], ["N", 0.6667, 0.3333, 0.0686], ["N", 0.8333, 0.6667, 0.0686], ["N", 0.8333, 0.1667, 0.0686], ["Ga", 0.0, 0.5, 0.11], ["Ga", 0.1667, 0.8333, 0.11], ["Ga", 0.0, 0.0, 0.11], ["Ga", 0.1667, 0.3333, 0.11], ["Ga", 0.3333, 0.6667, 0.11], ["Ga", 0.3333, 0.1667, 0.11], ["Ga", 0.5, 0.5, 0.11], ["Ga", 0.6667, 0.8333, 0.11], ["Ga", 0.5, 0.0, 0.11], ["Ga", 0.6667, 0.3333, 0.11], ["Ga", 0.8333, 0.6667, 0.11], ["Ga", 0.8333, 0.1667, 0.11], ["N", 0.1667, 0.6667, 0.1236], ["N", 0.3333, 1.0, 0.1236], ["N", 0.1667, 0.1667, 0.1236], ["N", 0.3333, 0.5, 0.1236], ["N", 0.5, 0.8333, 0.1236], ["N", 0.5, 0.3333, 0.1236], ["N", 0.6667, 0.6667, 0.1236], ["N", 0.8333, 1.0, 0.1236], ["N", 0.6667, 0.1667, 0.1236], ["N", 0.8333, 0.5, 0.1236], ["N", 0.0, 0.8333, 0.1236], ["N", 1.0, 0.3333, 0.1236], ["Ga", 0.1667, 0.6667, 0.1651], ["Ga", 0.3333, 1.0, 0.1651], ["Ga", 0.1667, 0.1667, 0.1651], ["Ga", 0.3333, 0.5, 0.1651], ["Ga", 0.5, 0.8333, 0.1651], ["Ga", 0.5, 0.3333, 0.1651], ["Ga", 0.6667, 0.6667, 0.1651], ["Ga", 0.8333, 1.0, 0.1651], ["Ga", 0.6667, 0.1667, 0.1651], ["Ga", 0.8333, 0.5, 0.1651], ["Ga", 0.0, 0.8333, 0.1651], ["Ga", 1.0, 0.3333, 0.1651], ["N", 0.0, 0.5, 0.1786], ["N", 0.1667, 0.8333, 0.1786], ["N", 0.0, 0.0, 0.1786], ["N", 0.1667, 0.3333, 0.1786], ["N", 0.3333, 0.6667, 0.1786], ["N", 0.3333, 0.1667, 0.1786], ["N", 0.5, 0.5, 0.1786], ["N", 0.6667, 0.8333, 0.1786], ["N", 0.5, 0.0, 0.1786], ["N", 0.6667, 0.3333, 0.1786], ["N", 0.8333, 0.6667, 0.1786], ["N", 0.8333, 0.1667, 0.1786], ["Ga", 0.0, 0.5, 0.2201], ["Ga", 0.1667, 0.8333, 0.2201], ["Ga", 0.0, 0.0, 0.2201], ["Ga", 0.1667, 0.3333, 0.2201], ["Ga", 0.3333, 0.6667, 0.2201], ["Ga", 0.3333, 0.1667, 0.2201], ["Ga", 0.5, 0.5, 0.2201], ["Ga", 0.6667, 0.8333, 0.2201], ["Ga", 0.5, 0.0, 0.2201], ["Ga", 0.6667, 0.3333, 0.2201], ["Ga", 0.8333, 0.6667, 0.2201], ["Ga", 0.8333, 0.1667, 0.2201], ["N", 0.1667, 0.6667, 0.2337], ["N", 0.3333, 1.0, 0.2337], ["N", 0.1667, 0.1667, 0.2337], ["N", 0.3333, 0.5, 0.2337], ["N", 0.5, 0.8333, 0.2337], ["N", 0.5, 0.3333, 0.2337], ["N", 0.6667, 0.6667, 0.2337], ["N", 0.8333, 1.0, 0.2337], ["N", 0.6667, 0.1667, 0.2337], ["N", 0.8333, 0.5, 0.2337], ["N", 0.0, 0.8333, 0.2337], ["N", 1.0, 0.3333, 0.2337], ["H", 0.3333, 1.0, 0.2553], ["H", 0.1667, 0.1667, 0.2553], ["H", 0.3333, 0.5, 0.2553], ["H", 0.5, 0.8333, 0.2553], ["H", 0.6667, 0.6667, 0.2553], ["H", 0.6667, 0.1667, 0.2553], ["H", 0.8333, 0.5, 0.2553], ["H", 0.0, 0.8333, 0.2553], ["H", 1.0, 0.3333, 0.2553], ["O", 0.7867, 0.4998, 0.8582], ["Sc", 0.1642, 0.0239, 0.6553], ["Sc", 0.5298, 0.5059, 0.7144], ["Sc", 0.8722, 0.6741, 0.8838], ["Sc", 0.9961, 0.6882, 0.657], ["O", 0.3714, 0.3876, 0.6815], ["O", 0.8356, 0.0001, 0.7289], ["O", 0.472, 0.527, 0.8196], ["O", 0.8356, 0.9715, 0.8575], ["O", 0.1758, 0.1492, 0.8579], ["O", 0.004, 0.9945, 0.6303], ["Sc", 0.5222, 0.0265, 0.7171], ["O", 0.5132, 0.3279, 0.8582], ["O", 0.8001, 0.6576, 0.8091], ["Sc", 0.3376, 0.8171, 0.6555], ["Hf", 0.3369, 0.2086, 0.8809], ["Hf", 0.8133, 0.7353, 0.7684], ["O", 0.9507, 0.5574, 0.6896], ["O", 0.0199, 0.2646, 0.7586], ["Sc", 0.0702, 0.1186, 0.7723], ["O", 0.8701, 0.4009, 0.7343], ["O", 0.6979, 0.5206, 0.9107], ["O", 0.5701, 0.2017, 0.6857], ["O", 0.5001, 0.5044, 0.9618], ["O", 0.0044, 0.0203, 0.9621], ["Hf", 0.6734, 0.6647, 0.6558], ["O", 0.2361, 0.2492, 0.7903], ["O", 0.3263, 0.6802, 0.9605], ["O", 0.5339, 0.6975, 0.9112], ["O", 0.2976, 0.1344, 0.6886], ["O", 0.9905, 0.6419, 0.9122], ["Sc", 0.7423, 0.3864, 0.6994], ["O", 0.9779, 0.8014, 0.7382], ["Sc", 0.8661, 0.21, 0.7286], ["O", 0.663, 0.6831, 0.7376], ["O", 0.0397, 0.0989, 0.6806], ["O", 0.6553, 0.4969, 0.6799], ["O", 0.8321, 0.5667, 0.7628], ["O", 0.3843, 0.6927, 0.6306], ["O", 0.8418, 0.2788, 0.6823], ["Hf", 0.6419, 0.6324, 0.9372], ["O", 0.6903, 0.3163, 0.9618], ["Sc", 0.6504, 0.8358, 0.7114], ["Hf", 0.3273, 0.0035, 0.9337], ["Hf", 0.2079, 0.2488, 0.705], ["O", 0.352, 0.5863, 0.775], ["O", 0.3172, 0.3225, 0.9086], ["O", 0.3096, 0.1464, 0.9607], ["Sc", 0.9551, 0.9331, 0.7109], ["O", 0.3349, 0.3963, 0.7369], ["O", 0.8033, 0.6407, 0.9613], ["Sc", 0.4817, 0.815, 0.9362], ["Sc", 0.8428, 0.4981, 0.9395], ["O", 0.347, 0.9551, 0.7455], ["O", 0.5006, 0.1609, 0.9096], ["Hf", 0.0406, 0.4318, 0.6685], ["O", 0.2228, 0.6111, 0.6741], ["O", 0.837, 0.6691, 0.6335], ["O", 0.7941, 0.3256, 0.911], ["O", 0.6733, 0.1644, 0.7425], ["Hf", 0.1805, 0.2037, 0.9384], ["Sc", 0.0192, 0.0138, 0.88], ["Hf", 0.6357, 0.4997, 0.8312], ["Sc", 0.2271, 0.9615, 0.7151], ["O", 0.5158, 0.7948, 0.8513], ["O", 0.9538, 0.926, 0.7904], ["O", 0.1663, 0.3325, 0.9626], ["O", 0.9945, 0.5204, 0.6348], ["O", 0.8227, 0.1437, 0.6326], ["O", 0.5053, 0.5097, 0.6332], ["O", 0.8057, 0.1302, 0.9603], ["Sc", 0.4754, 0.2942, 0.6615], ["O", 0.071, 0.8618, 0.6843], ["O", 0.649, 0.9941, 0.6851], ["O", 0.984, 0.8383, 0.8578], ["O", 0.3306, 0.8368, 0.9164], ["O", 0.5057, 0.8447, 0.7338], ["O", 0.5799, 0.3877, 0.7934], ["Sc", 0.1837, 0.4529, 0.7487], ["O", 0.6712, 0.985, 0.9134], ["O", 0.4977, 0.0061, 0.9589], ["O", 0.8216, 0.8297, 0.9095], ["O", 0.1602, 0.6271, 0.7466], ["Hf", 0.6717, 0.1635, 0.9347], ["O", 0.4123, 0.8354, 0.7983], ["Sc", 0.9815, 0.612, 0.7339], ["O", 0.0082, 0.5265, 0.9621], ["Hf", 0.6617, 0.1394, 0.6559], ["O", 0.0026, 0.1261, 0.9131], ["O", 0.329, 0.1724, 0.6327], ["O", 0.4972, 0.9893, 0.6333], ["Hf", 0.3498, 0.7837, 0.7605], ["O", 0.6395, 0.2957, 0.6344], ["Hf", 0.8529, 0.8436, 0.8283], ["Sc", 0.349, 0.537, 0.6574], ["O", 0.6699, 0.8199, 0.9604], ["O", 0.3494, 0.918, 0.6902], ["O", 0.1825, 0.846, 0.9601], ["Hf", 0.4921, 0.7206, 0.8127], ["O", 0.6003, 0.3825, 0.7301], ["O", 0.2029, 0.0382, 0.9073], ["O", 0.8005, 0.8325, 0.6818], ["O", 0.1384, 0.0858, 0.7335], ["Hf", 0.8438, 0.9888, 0.9373], ["Sc", 0.6663, 0.3567, 0.8862], ["Sc", 0.6941, 0.3557, 0.7619], ["O", 0.1028, 0.3613, 0.7055], ["Hf", 0.6563, 0.8291, 0.8793], ["O", 0.6995, 0.833, 0.6319], ["Sc", 0.1576, 0.6794, 0.9374], ["Sc", 0.8596, 0.0017, 0.6539], ["O", 0.177, 0.8375, 0.6347], ["Sc", 0.4054, 0.4126, 0.783], ["O", 0.5268, 0.6593, 0.6847], ["O", 0.157, 0.3814, 0.6384], ["O", 0.6976, 0.6883, 0.8576], ["O", 0.6823, 0.8018, 0.7984]]}, "definitions": "The barrier for holes is the channel's valence edge less the insulator's, and that for electrons is the insulator's conduction edge less the channel's. By our own rule, the glass's valence edge passes over one filled level for every 20 anions, which in oxides usually puts it 0.2 to 0.7 eV under the highest, and with nitrogen can put it further. Its conduction edge passes over up to as many empty levels that are spread over fewer than ten atoms.", "notes_on_the_results": {"known_limit": "Against 12 measured cases on GaN and SiC, ten of this method's conduction edges were within about 0.8 eV, as often high as low. MgO's was about 3 eV too low, and that of an oxide of Al and Ti 1.5 eV too high. So a change in the barrier for electrons between insulators was no better than predicting none. "}, "run_times": ["r²SCAN and HSE06 on the channel's crystal (4 atoms): 11 s on 16 vCPUs (Intel Xeon).", "melt, quench and vibrations of the glass with PET-MAD, 6 runs (108 atoms): 1,511 to 1,806 s each on 4 vCPUs (AMD EPYC).", "r²SCAN relaxation of the glass in the DFT code, 6 runs (108 atoms): 99 to 429 s each on 16 vCPUs (AMD EPYC).", "levels of the glass in the DFT code, once with HSE06 and twice with dielectric-dependent PBE0, 6 runs (108 atoms): 391 to 631 s each on 16 vCPUs (AMD EPYC).", "melt and quench of the insulator on the channel with PET-MAD, 10 runs (285 atoms): 765 to 2,555 s each on 16 vCPUs (AMD EPYC, Intel Xeon).", "r²SCAN relaxation of the stack in the DFT code, 10 runs (375 atoms): 381 to 980 s each on 16 vCPUs (AMD EPYC, Intel Xeon)."]}